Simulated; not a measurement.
{"material": "Pt₂Ga₃ on AlN(000-1)", "family": "contacts to nitride semiconductors", "design": {"semiconductor": "AlN", "face": "(000-1)", "contact": "Pt2Ga3"}, "name": "Pt₂Ga₃ on AlN(000-1)", "semiconductor": "AlN", "semiconductor_face": "(000-1)", "contact": "Pt2Ga3", "contact_structure": "relaxed from COD 7221119", "contact_space_group": "P-3m1", "spin": "none, so any magnetic order is left out", "terminating_element": null, "segregated_element": null, "method": "Periodic cells of alternating semiconductor and contact, each with two interfaces and its own orientation of the contact, which takes the strain. The learned potential PET-MAD chose each cell's endings and arrangement. Our DFT code then relaxed all but the semiconductor's middle in r²SCAN (PAW, 480 eV). A barrier joins r²SCAN's Fermi level to the bulk's HSE06 band edges through the electrostatic potential in that middle, with spin–orbit coupling in the valence edge. It is the named face's, and the interface energy is the mean of that face's and the opposite one's. The interface energy is against the bulk semiconductor and the strained contact, whose strain energy is the learned potential's, at the chemical potentials given, which are in the middle of any range that is left free, and against the pure element for any added atoms. That with no reservoir has each cell at the potentials that favour it least, of those that the two crystals allow. A relaxation has settled once its forces are under 0.12 eV/Å and the next step promises under 0.03 eV, or once they are under 0.35 eV/Å and two steps have gained under 0.03 eV.", "check_against_measurements": {"summary": "This method failed its comparison with measurements on such contacts. Against published electron barriers of 13 contacts on GaN and AlN, it was 1.16 eV off (root mean square), though studies of n-type and p-type layers differ by more than that among themselves. Within one study, the difference between two contacts was 1.00 eV off, which is worse than the 0.42 eV of predicting none. AlGaN₂, BN, most compounds and interface energies are unchecked. That comparison came before the search was made to favour stoichiometric faces, and a rerun of most of its cases was still worse than predicting none. The calculated gaps of GaN and AlN are 3.15 and 5.61 eV, against a measured 3.43 (Liu et al., MRS Proceedings) and 6.02 (Physical Review B 82, 075208, 2010). So these values are this method's, and aren't known to be a real contact's.", "properties": {}}, "notes": ["on this polar face the barrier is rough, as the potential's slope in the semiconductor's middle is followed in a straight line to the face", "every interface is clean and at 0 K; the search lets the outer 3 to 4 Å of each crystal mix, which for a reactive metal can take up most or all of the contact, as that may be only 11 Å thick", "the search is short and can miss the lowest arrangement, and the barriers have no image lowering or band bending", "the k-mesh is shifted to leave out the zone's centre, so states at a band's very edge aren't sampled; a negative barrier means that the Fermi level lies in the band, and its size is rough", "VASP supplied the band edges' small steps from the k-mesh to the true extrema, and the spin–orbit shift", "in choosing the cells, any more or less N than a stoichiometric face has was priced at whichever end of the semiconductor's range of chemical potentials favours it least", "the search could add or remove outer atoms, so the element that meets the contact needn't be the one that usually ends this face"], "electron_barrier_eV": 2.89, "hole_barrier_eV": 2.72, "hse06_band_gap_eV": 5.61, "interface_energy_J_per_m2": 1.76, "interface_energy_with_no_reservoir_J_per_m2": 1.84, "values_are": "means over the cells", "cells_without_a_result": 0, "barrier_standard_error_eV": 0.19, "barrier_standard_error_is": "from the 0.27 eV by which such a contact's cells usually scatter", "chemical_potentials_against_the_elements_eV": {"Al": -1.63, "N": -1.63, "Pt": -0.8, "Ga": -0.54}, "cells": [{"contact_face": "(0001)", "contact_strains_percent": [-3.3, -3.3], "area_angstrom2": 58.5, "formula": "Al63Ga26N63Pt18", "electron_barrier_eV": 2.99, "hole_barrier_eV": 2.62, "interface_energy_J_per_m2": 1.66, "rough_electron_barrier_at_the_opposite_face_eV": 2.91, "k_mesh": [4, 4, 1], "largest_force_eV_per_angstrom": 0.098, "relaxation_settled": true, "thickest_mixed_layer_angstrom": 0.0, "contact_atoms": 44, "contact_atoms_over_3.6_angstrom_from_the_semiconductors": 28, "structure_from_the_learned_potential": {"lattice_angstrom": [[6.212, 5.38, 0.0], [-7.765, 2.69, 0.0], [0.324, -4.349, 35.323]], "species": ["Pt", "Pt", "Pt", "Pt", "Ga", "Ga", "Ga", "Ga", "Ga", "Ga", "Ga", "Ga", "Pt", "Pt", "Pt", "Pt", "Pt", "Pt", "Al", "Al", "Al", "Al", "Al", "Al", "Al", "N", "N", "N", "N", "N", "N", "N", "Al", "Al", "Al", "Al", "Al", "Al", "Al", "N", "N", "N", "N", "N", "N", "N", "Al", "Al", "Al", "Al", "Al", "Al", "Al", "N", "N", "N", "N", "N", "N", "N", "Al", "Al", "Al", "Al", "Al", "Al", "Al", "N", "N", "N", "N", "N", "N", "N", "Al", "Al", "Al", "Al", "Al", "Al", "Al", "N", "N", "N", "N", "N", "N", "N", "Al", "Al", "Al", "Al", "Al", "Al", "Al", "N", "N", "N", "N", "N", "N", "N", "Al", "Al", "Al", "Al", "Al", "Al", "Al", "N", "N", "N", "N", "N", "N", "N", "Al", "Al", "Al", "Al", "Al", "Al", "Al", "N", "N", "N", "N", "N", "N", "N", "Al", "Al", "Al", "Al", "Al", "Al", "Al", "N", "N", "N", "N", "N", "N", "N", "Ga", "Ga", "Ga", "Ga", "Ga", "Ga", "Pt", "Pt", "Pt", "Pt", "Ga", "Ga", "Ga", "Ga", "Pt", "Pt", "Pt", "Pt", "Ga", "Ga", "Ga", "Ga", "Ga", "Ga", "Ga", "Ga"], "cartesian_positions_angstrom": [[-3.856, 4.929, -16.014], [0.02, 3.621, -16.016], [3.126, 6.344, -15.932], [-0.729, 7.673, -16.015], [-0.73, 1.39, -15.18], [-1.522, 5.421, -15.211], [2.355, 4.064, -15.198], [-4.638, 2.724, -14.856], [-3.765, 5.251, -13.466], [0.019, 3.654, -13.464], [3.384, 6.047, -13.394], [-1.04, 7.574, -13.459], [-0.661, 1.492, -12.519], [-5.648, 3.915, -12.477], [1.05, 6.56, -12.464], [-1.477, 5.33, -12.518], [-3.037, 2.992, -12.475], [2.244, 4.022, -12.516], [-3.062, 5.342, -10.282], [3.05, 5.358, -10.271], [0.024, 5.398, -10.308], [-1.574, 2.7, -10.308], [-4.652, 2.69, -10.302], [0.008, 0.056, -10.275], [1.551, 2.663, -10.314], [-1.549, 6.317, -9.713], [0.0, 3.589, -9.717], [3.139, 3.556, -9.711], [-1.593, 0.879, -9.712], [-3.11, 3.59, -9.626], [-6.209, 3.578, -9.634], [1.559, 6.281, -9.622], [-1.553, 6.284, -7.755], [-0.001, 3.587, -7.777], [-3.108, 3.582, -7.725], [-1.562, 0.894, -7.755], [3.111, 3.58, -7.755], [1.55, 6.281, -7.72], [-6.206, 3.586, -7.728], [-1.56, 8.071, -7.183], [-3.101, 5.383, -7.18], [-0.01, 5.376, -7.184], [-1.547, 2.683, -7.185], [1.553, 2.697, -7.185], [3.107, 5.371, -7.18], [-4.659, 2.69, -7.151], [-4.659, 2.689, -5.252], [-3.103, 5.381, -5.264], [-1.548, 2.687, -5.269], [-0.004, 5.376, -5.268], [-0.003, 0.0, -5.266], [1.553, 2.694, -5.269], [3.108, 5.376, -5.264], [-6.215, 3.589, -4.688], [3.107, 3.584, -4.687], [-3.102, 3.586, -4.688], [-1.553, 6.277, -4.687], [-1.554, 0.896, -4.687], [-0.001, 3.585, -4.687], [1.552, 6.271, -4.688], [-6.212, 3.586, -2.781], [3.106, 3.586, -2.781], [-3.106, 3.586, -2.781], [-1.553, 6.276, -2.781], [-1.553, 0.897, -2.781], [0.0, 3.586, -2.781], [1.553, 6.276, -2.781], [-4.659, 2.69, -2.193], [-3.106, 5.38, -2.193], [-1.553, 2.69, -2.193], [0.0, 5.38, -2.193], [0.0, 0.0, -2.193], [1.553, 2.69, -2.193], [3.106, 5.38, -2.193], [-4.659, 2.69, -0.294], [-3.106, 5.38, -0.294], [-1.553, 2.69, -0.294], [0.0, 5.38, -0.294], [0.0, 0.0, -0.294], [1.553, 2.69, -0.294], [3.106, 5.38, -0.294], [-6.212, 3.586, 0.294], [3.106, 3.586, 0.294], [-3.106, 3.586, 0.294], [-1.553, 6.276, 0.294], [-1.553, 0.897, 0.294], [0.0, 3.586, 0.294], [1.553, 6.276, 0.294], [-6.212, 3.586, 2.193], [3.106, 3.586, 2.193], [-3.106, 3.586, 2.193], [-1.553, 6.276, 2.193], [-1.553, 0.897, 2.193], [0.0, 3.586, 2.193], [1.553, 6.276, 2.193], [-4.659, 2.69, 2.781], [-3.106, 5.38, 2.781], [-1.553, 2.69, 2.781], [0.0, 5.38, 2.781], [0.0, 0.0, 2.781], [1.553, 2.69, 2.781], [3.106, 5.38, 2.781], [-4.657, 2.69, 4.673], [-3.107, 5.38, 4.674], [-1.553, 2.688, 4.679], [0.002, 5.38, 4.684], [0.002, -0.001, 4.673], [1.554, 2.687, 4.678], [3.109, 5.38, 4.674], [-6.211, 3.581, 5.284], [3.107, 3.588, 5.279], [-3.11, 3.588, 5.28], [-1.559, 6.278, 5.275], [-1.55, 0.891, 5.278], [0.001, 3.58, 5.272], [1.562, 6.281, 5.278], [0.001, 3.575, 7.165], [-6.206, 3.581, 7.178], [1.564, 6.287, 7.168], [-3.116, 3.585, 7.171], [-1.565, 6.283, 7.164], [3.107, 3.588, 7.167], [-1.547, 0.89, 7.167], [1.569, 2.683, 7.772], [-1.568, 2.678, 7.754], [-0.001, 5.389, 7.705], [3.114, 5.379, 7.793], [-3.114, 5.376, 7.794], [-4.659, 2.693, 7.816], [-1.548, 8.071, 7.805], [1.553, 2.7, 9.663], [-0.01, 5.366, 9.56], [-1.555, 2.676, 9.639], [3.131, 5.395, 9.68], [-1.537, 8.076, 9.703], [-3.118, 5.362, 9.682], [-4.663, 2.699, 9.724], [-0.016, 3.592, 10.082], [3.113, 3.608, 10.308], [-1.556, 6.254, 10.218], [-1.532, 0.893, 10.306], [-6.2, 3.612, 10.333], [-3.096, 3.564, 10.308], [1.526, 6.263, 10.223], [2.944, 3.704, 12.258], [-1.315, 1.168, 12.278], [-1.305, 5.935, 12.108], [-6.342, 3.999, 12.3], [1.281, 5.843, 12.096], [-2.699, 3.544, 12.263], [-0.026, 3.607, 12.278], [-1.241, 7.665, 13.784], [2.984, 5.839, 13.789], [-4.305, 4.602, 13.863], [1.245, 3.605, 14.429], [-1.908, 5.078, 14.735], [-1.161, 1.176, 15.148], [-4.988, 2.266, 14.467], [4.231, 4.17, 15.697], [0.357, 5.599, 15.733], [1.237, 1.466, 15.806], [-2.839, 2.893, 15.815], [-4.309, 4.73, 16.818], [-0.407, 3.328, 16.743], [-1.223, 7.321, 16.753], [2.662, 5.941, 16.732], [4.23, 4.196, 18.292], [0.362, 5.548, 18.318], [1.149, 1.535, 18.345], [-2.77, 2.867, 18.356]]}, "structure_relaxed_in_r2scan": {"lattice_angstrom": [[6.212, 5.38, 0.0], [-7.765, 2.69, 0.0], [0.168, -4.194, 35.263]], "species": ["Pt", "Pt", "Pt", "Pt", "Ga", "Ga", "Ga", "Ga", "Ga", "Ga", "Ga", "Ga", "Pt", "Pt", "Pt", "Pt", "Pt", "Pt", "Al", "Al", "Al", "Al", "Al", "Al", "Al", "N", "N", "N", "N", "N", "N", "N", "Al", "Al", "Al", "Al", "Al", "Al", "Al", "N", "N", "N", "N", "N", "N", "N", "Al", "Al", "Al", "Al", "Al", "Al", "Al", "N", "N", "N", "N", "N", "N", "N", "Al", "Al", "Al", "Al", "Al", "Al", "Al", "N", "N", "N", "N", "N", "N", "N", "Al", "Al", "Al", "Al", "Al", "Al", "Al", "N", "N", "N", "N", "N", "N", "N", "Al", "Al", "Al", "Al", "Al", "Al", "Al", "N", "N", "N", "N", "N", "N", "N", "Al", "Al", "Al", "Al", "Al", "Al", "Al", "N", "N", "N", "N", "N", "N", "N", "Al", "Al", "Al", "Al", "Al", "Al", "Al", "N", "N", "N", "N", "N", "N", "N", "Al", "Al", "Al", "Al", "Al", "Al", "Al", "N", "N", "N", "N", "N", "N", "N", "Ga", "Ga", "Ga", "Ga", "Ga", "Ga", "Pt", "Pt", "Pt", "Pt", "Ga", "Ga", "Ga", "Ga", "Pt", "Pt", "Pt", "Pt", "Ga", "Ga", "Ga", "Ga", "Ga", "Ga", "Ga", "Ga"], "cartesian_positions_angstrom": [[-3.827, 4.856, -15.932], [0.06, 3.558, -16.154], [3.161, 6.309, -15.911], [-0.67, 7.597, -15.946], [-0.677, 1.34, -15.226], [-1.468, 5.332, -15.246], [2.384, 4.017, -15.229], [-4.606, 2.658, -14.802], [-3.753, 5.251, -13.389], [0.031, 3.556, -13.594], [3.388, 5.97, -13.372], [-1.044, 7.513, -13.402], [-0.663, 1.432, -12.545], [-5.625, 3.893, -12.478], [1.051, 6.542, -12.474], [-1.445, 5.225, -12.558], [-3.021, 2.928, -12.515], [2.188, 3.996, -12.53], [-3.053, 5.355, -10.279], [3.05, 5.352, -10.275], [0.009, 5.404, -10.33], [-1.586, 2.692, -10.334], [-4.656, 2.694, -10.318], [-0.003, 0.072, -10.275], [1.564, 2.669, -10.326], [-1.547, 6.334, -9.69], [-0.005, 3.588, -9.721], [3.144, 3.559, -9.684], [-1.606, 0.885, -9.682], [-3.113, 3.598, -9.628], [-6.214, 3.586, -9.625], [1.556, 6.28, -9.626], [-1.553, 6.292, -7.771], [-0.003, 3.589, -7.801], [-3.109, 3.587, -7.746], [-1.566, 0.898, -7.767], [3.112, 3.583, -7.767], [1.548, 6.283, -7.743], [-6.208, 3.591, -7.743], [-1.561, 8.079, -7.17], [-3.099, 5.386, -7.17], [-0.011, 5.379, -7.18], [-1.548, 2.689, -7.178], [1.551, 2.703, -7.178], [3.102, 5.375, -7.168], [-4.66, 2.693, -7.147], [-4.66, 2.692, -5.259], [-3.104, 5.383, -5.27], [-1.55, 2.691, -5.276], [-0.005, 5.378, -5.277], [-0.004, 0.003, -5.27], [1.551, 2.697, -5.276], [3.105, 5.378, -5.27], [-6.215, 3.592, -4.68], [3.106, 3.586, -4.679], [-3.103, 3.589, -4.68], [-1.552, 6.28, -4.679], [-1.556, 0.899, -4.679], [-0.001, 3.588, -4.68], [1.55, 6.274, -4.68], [-6.212, 3.586, -2.781], [3.106, 3.586, -2.781], [-3.106, 3.586, -2.781], [-1.553, 6.276, -2.781], [-1.553, 0.897, -2.781], [0.0, 3.586, -2.781], [1.553, 6.276, -2.781], [-4.659, 2.69, -2.193], [-3.106, 5.38, -2.193], [-1.553, 2.69, -2.193], [0.0, 5.38, -2.193], [0.0, 0.0, -2.193], [1.553, 2.69, -2.193], [3.106, 5.38, -2.193], [-4.659, 2.69, -0.294], [-3.106, 5.38, -0.294], [-1.553, 2.69, -0.294], [0.0, 5.38, -0.294], [0.0, 0.0, -0.294], [1.553, 2.69, -0.294], [3.106, 5.38, -0.294], [-6.212, 3.586, 0.294], [3.106, 3.586, 0.294], [-3.106, 3.586, 0.294], [-1.553, 6.276, 0.294], [-1.553, 0.897, 0.294], [0.0, 3.586, 0.294], [1.553, 6.276, 0.294], [-6.212, 3.586, 2.193], [3.106, 3.586, 2.193], [-3.106, 3.586, 2.193], [-1.553, 6.276, 2.193], [-1.553, 0.897, 2.193], [0.0, 3.586, 2.193], [1.553, 6.276, 2.193], [-4.659, 2.69, 2.781], [-3.106, 5.38, 2.781], [-1.553, 2.69, 2.781], [0.0, 5.38, 2.781], [0.0, 0.0, 2.781], [1.553, 2.69, 2.781], [3.106, 5.38, 2.781], [-4.654, 2.686, 4.679], [-3.104, 5.376, 4.678], [-1.548, 2.685, 4.686], [0.006, 5.374, 4.692], [0.006, -0.006, 4.679], [1.558, 2.683, 4.685], [3.113, 5.376, 4.681], [-6.206, 3.576, 5.273], [3.112, 3.583, 5.271], [-3.105, 3.584, 5.27], [-1.556, 6.273, 5.267], [-1.544, 0.887, 5.269], [0.007, 3.576, 5.268], [1.565, 6.276, 5.27], [0.01, 3.566, 7.175], [-6.195, 3.572, 7.178], [1.571, 6.278, 7.174], [-3.107, 3.577, 7.172], [-1.557, 6.271, 7.168], [3.119, 3.578, 7.172], [-1.536, 0.881, 7.17], [1.58, 2.674, 7.75], [-1.559, 2.671, 7.73], [0.005, 5.378, 7.694], [3.124, 5.371, 7.769], [-3.104, 5.364, 7.784], [-4.649, 2.685, 7.792], [-1.533, 8.058, 7.781], [1.566, 2.689, 9.659], [-0.008, 5.348, 9.567], [-1.539, 2.669, 9.63], [3.142, 5.391, 9.673], [-1.516, 8.049, 9.698], [-3.11, 5.344, 9.698], [-4.647, 2.688, 9.719], [0.001, 3.573, 10.052], [3.124, 3.608, 10.276], [-1.547, 6.232, 10.216], [-1.504, 0.886, 10.253], [-6.183, 3.598, 10.303], [-3.078, 3.54, 10.297], [1.531, 6.251, 10.179], [2.917, 3.781, 12.232], [-1.2, 1.169, 12.201], [-1.346, 5.866, 12.139], [-6.315, 4.018, 12.28], [1.239, 5.856, 12.061], [-2.715, 3.422, 12.297], [0.079, 3.594, 12.275], [-1.301, 7.677, 13.747], [3.031, 6.127, 13.605], [-4.296, 4.662, 13.773], [1.361, 3.706, 14.473], [-2.021, 5.18, 14.774], [-1.215, 1.271, 15.105], [-5.065, 2.333, 14.402], [3.962, 4.272, 15.564], [0.27, 5.661, 15.724], [1.17, 1.509, 15.778], [-2.941, 2.944, 15.795], [-4.381, 4.8, 16.762], [-0.501, 3.398, 16.704], [-1.42, 7.37, 16.605], [2.547, 6.056, 16.741], [4.068, 4.293, 18.197], [0.248, 5.608, 18.296], [1.035, 1.644, 18.296], [-2.872, 2.956, 18.329]]}}, {"contact_face": "(10-10)", "contact_strains_percent": [2.7, -2.5], "area_angstrom2": 66.8, "formula": "Al72Ga36N72Pt25", "electron_barrier_eV": 2.79, "hole_barrier_eV": 2.82, "interface_energy_J_per_m2": 1.86, "rough_electron_barrier_at_the_opposite_face_eV": 2.46, "k_mesh": [6, 2, 1], "largest_force_eV_per_angstrom": 0.03, "relaxation_settled": true, "thickest_mixed_layer_angstrom": 0.0, "contact_atoms": 61, "contact_atoms_over_3.6_angstrom_from_the_semiconductors": 42, "structure_from_the_learned_potential": {"lattice_angstrom": [[4.659, 2.69, 0.0], [-6.212, 10.759, 0.0], [1.416, -3.981, 37.682]], "species": ["Ga", "Ga", "Ga", "Ga", "Ga", "Ga", "Pt", "Pt", "Pt", "Ga", "Ga", "Ga", "Pt", "Pt", "Pt", "Al", "Al", "Al", "Al", "Al", "Al", "Al", "Al", "N", "N", "N", "N", "N", "N", "N", "N", "Al", "Al", "Al", "Al", "Al", "Al", "Al", "Al", "N", "N", "N", "N", "N", "N", "N", "N", "Al", "Al", "Al", "Al", "Al", "Al", "Al", "Al", "N", "N", "N", "N", "N", "N", "N", "N", "Al", "Al", "Al", "Al", "Al", "Al", "Al", "Al", "N", "N", "N", "N", "N", "N", "N", "N", "Al", "Al", "Al", "Al", "Al", "Al", "Al", "Al", "N", "N", "N", "N", "N", "N", "N", "N", "Al", "Al", "Al", "Al", "Al", "Al", "Al", "Al", "N", "N", "N", "N", "N", "N", "N", "N", "Al", "Al", "Al", "Al", "Al", "Al", "Al", "Al", "N", "N", "N", "N", "N", "N", "N", "N", "Al", "Al", "Al", "Al", "Al", "Al", "Al", "Al", "N", "N", "N", "N", "N", "N", "N", "N", "Al", "Al", "Al", "Al", "Al", "Al", "Al", "Al", "N", "N", "N", "N", "N", "N", "N", "N", "Ga", "Ga", "Ga", "Pt", "Ga", "Ga", "Ga", "Pt", "Pt", "Pt", "Pt", "Pt", "Pt", "Ga", "Ga", "Ga", "Ga", "Ga", "Ga", "Ga", "Ga", "Ga", "Pt", "Pt", "Pt", "Pt", "Pt", "Pt", "Ga", "Ga", "Ga", "Ga", "Ga", "Ga", "Ga", "Ga", "Ga", "Pt", "Pt", "Pt", "Pt", "Pt", "Pt", "Ga", "Ga", "Ga"], "cartesian_positions_angstrom": [[0.471, 8.719, -14.828], [-1.533, 12.216, -14.842], [2.529, 5.056, -14.816], [1.86, 2.348, -13.573], [-0.152, 5.83, -13.546], [-2.204, 9.504, -13.491], [-0.355, 0.967, -13.523], [-2.455, 4.604, -13.506], [-4.513, 8.165, -13.176], [-2.479, 6.912, -12.635], [-4.584, 10.557, -12.634], [-0.545, 3.279, -12.614], [-0.309, 8.104, -12.464], [-2.463, 11.843, -12.467], [1.678, 4.556, -12.331], [-4.629, 8.086, -10.4], [1.565, 2.775, -10.286], [1.514, 8.052, -10.278], [0.081, 5.344, -10.281], [-1.588, 13.42, -10.273], [-3.066, 10.82, -10.224], [-1.482, 8.073, -10.218], [3.027, 5.332, -10.152], [-3.076, 8.984, -9.755], [1.52, 0.936, -9.746], [-1.533, 6.227, -9.744], [-0.048, 3.556, -9.653], [0.035, 9.025, -9.637], [-1.484, 11.652, -9.636], [3.122, 3.551, -9.6], [1.532, 6.307, -9.6], [-3.104, 8.968, -7.787], [1.54, 0.904, -7.77], [-1.553, 6.261, -7.77], [-0.016, 3.577, -7.721], [0.015, 8.99, -7.726], [-1.525, 11.655, -7.725], [3.109, 3.568, -7.695], [1.539, 6.288, -7.695], [-1.549, 8.066, -7.221], [-3.107, 10.764, -7.219], [-0.012, 5.373, -7.174], [1.542, 2.681, -7.174], [3.093, 5.372, -7.163], [-6.198, 10.756, -7.166], [-3.101, 5.392, -7.165], [-4.636, 8.082, -7.165], [-4.65, 8.074, -5.257], [-3.105, 10.758, -5.279], [1.555, 8.076, -5.254], [-1.553, 8.07, -5.28], [3.103, 5.377, -5.25], [-0.007, 5.379, -5.256], [0.008, -0.002, -5.255], [1.55, 2.683, -5.256], [-1.554, 11.652, -4.695], [1.558, 0.892, -4.688], [-0.004, 8.966, -4.694], [-3.099, 8.969, -4.694], [1.549, 6.277, -4.691], [-1.554, 6.282, -4.688], [3.106, 3.581, -4.691], [-0.002, 3.585, -4.687], [-1.553, 11.656, -2.781], [1.553, 0.897, -2.781], [0.0, 8.966, -2.781], [-3.106, 8.966, -2.781], [1.553, 6.276, -2.781], [-1.553, 6.276, -2.781], [3.106, 3.586, -2.781], [0.0, 3.586, -2.781], [-4.659, 8.069, -2.193], [-3.106, 10.759, -2.193], [1.553, 8.069, -2.193], [-1.553, 8.069, -2.193], [3.106, 5.38, -2.193], [0.0, 5.38, -2.193], [0.0, 0.0, -2.193], [1.553, 2.69, -2.193], [-4.659, 8.069, -0.294], [-3.106, 10.759, -0.294], [1.553, 8.069, -0.294], [-1.553, 8.069, -0.294], [3.106, 5.38, -0.294], [0.0, 5.38, -0.294], [0.0, 0.0, -0.294], [1.553, 2.69, -0.294], [-1.553, 11.656, 0.294], [1.553, 0.897, 0.294], [0.0, 8.966, 0.294], [-3.106, 8.966, 0.294], [1.553, 6.276, 0.294], [-1.553, 6.276, 0.294], [3.106, 3.586, 0.294], [0.0, 3.586, 0.294], [-1.553, 11.656, 2.193], [1.553, 0.897, 2.193], [0.0, 8.966, 2.193], [-3.106, 8.966, 2.193], [1.553, 6.276, 2.193], [-1.553, 6.276, 2.193], [3.106, 3.586, 2.193], [0.0, 3.586, 2.193], [-4.659, 8.069, 2.781], [-3.106, 10.759, 2.781], [1.553, 8.069, 2.781], [-1.553, 8.069, 2.781], [3.106, 5.38, 2.781], [0.0, 5.38, 2.781], [0.0, 0.0, 2.781], [1.553, 2.69, 2.781], [-4.658, 8.069, 4.671], [-3.111, 10.767, 4.666], [1.559, 8.058, 4.675], [-1.548, 8.06, 4.666], [3.106, 5.379, 4.692], [0.006, 5.376, 4.684], [-0.006, 0.01, 4.675], [1.553, 2.696, 4.684], [-1.559, 11.666, 5.247], [1.544, 0.907, 5.277], [0.007, 8.954, 5.247], [-3.097, 8.97, 5.236], [1.554, 6.269, 5.315], [-1.548, 6.263, 5.278], [3.1, 3.59, 5.314], [-0.0, 3.586, 5.305], [-3.091, 8.975, 7.112], [0.004, 8.954, 7.127], [-1.561, 11.666, 7.127], [1.543, 0.906, 7.167], [-1.55, 6.262, 7.167], [-0.002, 3.585, 7.204], [1.553, 6.275, 7.224], [3.105, 3.586, 7.224], [-4.653, 8.072, 7.637], [-3.113, 10.77, 7.718], [-1.547, 8.057, 7.718], [-3.109, 5.394, 7.797], [-6.201, 10.749, 7.797], [1.541, 2.689, 7.84], [-0.006, 5.368, 7.84], [-1.544, 2.694, 7.856], [-4.638, 8.08, 9.483], [-3.104, 10.744, 9.6], [-1.563, 8.077, 9.6], [-6.152, 10.674, 9.691], [-3.148, 5.472, 9.691], [1.542, 2.665, 9.74], [-0.025, 5.379, 9.74], [-1.518, 2.708, 9.754], [-3.134, 8.948, 10.083], [-0.084, 9.044, 10.202], [-1.526, 11.541, 10.201], [1.545, 6.331, 10.241], [3.15, 3.549, 10.242], [-4.627, 11.624, 10.32], [-1.562, 6.318, 10.32], [0.034, 3.604, 10.459], [-1.069, 10.146, 11.753], [1.407, 6.59, 12.099], [3.309, 3.302, 12.1], [-3.237, 8.892, 12.252], [-4.336, 11.212, 12.275], [-1.777, 6.778, 12.274], [0.075, 3.629, 12.55], [0.618, 8.725, 13.184], [-1.451, 12.315, 13.192], [2.744, 5.171, 13.582], [-0.036, 5.932, 13.996], [2.02, 2.378, 13.999], [-1.829, 9.701, 14.455], [0.019, 1.083, 14.503], [-2.162, 4.856, 14.495], [-4.119, 8.383, 14.477], [-0.338, 8.019, 15.465], [-2.535, 11.834, 15.473], [1.447, 4.415, 15.541], [-0.868, 5.479, 16.787], [-2.88, 9.097, 16.774], [1.209, 1.881, 16.795], [1.6, 6.896, 16.793], [-0.414, 10.517, 16.776], [3.672, 3.31, 16.807], [-0.998, 7.769, 17.972], [-3.087, 11.386, 17.982], [1.05, 4.19, 18.006], [-3.219, 6.526, 18.001], [-5.268, 10.076, 18.004], [-1.155, 2.92, 18.019], [-1.244, 10.03, 19.203], [2.888, 2.868, 19.255], [0.811, 6.438, 19.245], [-1.917, 7.265, 20.41], [-3.982, 10.853, 20.414], [0.147, 3.662, 20.433], [0.58, 8.684, 20.444], [-1.496, 12.277, 20.442], [2.627, 5.11, 20.47], [-2.076, 9.557, 21.647], [2.057, 2.377, 21.681], [-0.029, 5.964, 21.68], [-4.258, 8.301, 21.726], [-0.116, 1.11, 21.743], [-2.197, 4.707, 21.805]]}, "structure_relaxed_in_r2scan": {"lattice_angstrom": [[4.659, 2.69, 0.0], [-6.212, 10.759, 0.0], [1.446, -3.963, 37.729]], "species": ["Ga", "Ga", "Ga", "Ga", "Ga", "Ga", "Pt", "Pt", "Pt", "Ga", "Ga", "Ga", "Pt", "Pt", "Pt", "Al", "Al", "Al", "Al", "Al", "Al", "Al", "Al", "N", "N", "N", "N", "N", "N", "N", "N", "Al", "Al", "Al", "Al", "Al", "Al", "Al", "Al", "N", "N", "N", "N", "N", "N", "N", "N", "Al", "Al", "Al", "Al", "Al", "Al", "Al", "Al", "N", "N", "N", "N", "N", "N", "N", "N", "Al", "Al", "Al", "Al", "Al", "Al", "Al", "Al", "N", "N", "N", "N", "N", "N", "N", "N", "Al", "Al", "Al", "Al", "Al", "Al", "Al", "Al", "N", "N", "N", "N", "N", "N", "N", "N", "Al", "Al", "Al", "Al", "Al", "Al", "Al", "Al", "N", "N", "N", "N", "N", "N", "N", "N", "Al", "Al", "Al", "Al", "Al", "Al", "Al", "Al", "N", "N", "N", "N", "N", "N", "N", "N", "Al", "Al", "Al", "Al", "Al", "Al", "Al", "Al", "N", "N", "N", "N", "N", "N", "N", "N", "Al", "Al", "Al", "Al", "Al", "Al", "Al", "Al", "N", "N", "N", "N", "N", "N", "N", "N", "Ga", "Ga", "Ga", "Pt", "Ga", "Ga", "Ga", "Pt", "Pt", "Pt", "Pt", "Pt", "Pt", "Ga", "Ga", "Ga", "Ga", "Ga", "Ga", "Ga", "Ga", "Ga", "Pt", "Pt", "Pt", "Pt", "Pt", "Pt", "Ga", "Ga", "Ga", "Ga", "Ga", "Ga", "Ga", "Ga", "Ga", "Pt", "Pt", "Pt", "Pt", "Pt", "Pt", "Ga", "Ga", "Ga"], "cartesian_positions_angstrom": [[0.397, 8.702, -14.902], [-1.595, 12.162, -14.913], [2.408, 4.984, -14.893], [1.803, 2.309, -13.657], [-0.214, 5.798, -13.611], [-2.261, 9.474, -13.544], [-0.404, 0.947, -13.715], [-2.502, 4.573, -13.698], [-4.547, 8.147, -13.301], [-2.561, 6.838, -12.648], [-4.69, 10.525, -12.646], [-0.637, 3.226, -12.672], [-0.352, 8.057, -12.518], [-2.532, 11.832, -12.526], [1.607, 4.511, -12.379], [-4.637, 8.082, -10.392], [1.557, 2.791, -10.308], [1.513, 8.07, -10.263], [0.091, 5.33, -10.306], [-1.574, 13.413, -10.262], [-3.079, 10.833, -10.271], [-1.477, 8.059, -10.265], [3.043, 5.343, -10.214], [-3.074, 8.986, -9.77], [1.525, 0.947, -9.722], [-1.522, 6.228, -9.725], [-0.042, 3.561, -9.626], [0.023, 9.027, -9.629], [-1.49, 11.644, -9.631], [3.131, 3.558, -9.611], [1.541, 6.314, -9.612], [-3.101, 8.97, -7.82], [1.545, 0.913, -7.788], [-1.543, 6.261, -7.789], [-0.013, 3.578, -7.737], [0.012, 8.99, -7.744], [-1.527, 11.654, -7.745], [3.111, 3.576, -7.725], [1.546, 6.286, -7.725], [-1.551, 8.068, -7.21], [-3.106, 10.762, -7.208], [-0.004, 5.377, -7.162], [1.548, 2.687, -7.161], [3.095, 5.373, -7.15], [-6.197, 10.759, -7.164], [-3.098, 5.393, -7.164], [-4.634, 8.084, -7.162], [-4.648, 8.076, -5.267], [-3.105, 10.757, -5.288], [1.556, 8.077, -5.266], [-1.554, 8.071, -5.288], [3.104, 5.378, -5.256], [-0.004, 5.382, -5.264], [0.008, -0.001, -5.266], [1.553, 2.686, -5.263], [-1.553, 11.653, -4.688], [1.559, 0.894, -4.68], [-0.002, 8.968, -4.688], [-3.098, 8.97, -4.684], [1.551, 6.28, -4.68], [-1.552, 6.283, -4.681], [3.109, 3.583, -4.68], [0.0, 3.587, -4.678], [-1.553, 11.656, -2.781], [1.553, 0.897, -2.781], [0.0, 8.966, -2.781], [-3.106, 8.966, -2.781], [1.553, 6.276, -2.781], [-1.553, 6.276, -2.781], [3.106, 3.586, -2.781], [0.0, 3.586, -2.781], [-4.659, 8.069, -2.193], [-3.106, 10.759, -2.193], [1.553, 8.069, -2.193], [-1.553, 8.069, -2.193], [3.106, 5.38, -2.193], [0.0, 5.38, -2.193], [0.0, 0.0, -2.193], [1.553, 2.69, -2.193], [-4.659, 8.069, -0.294], [-3.106, 10.759, -0.294], [1.553, 8.069, -0.294], [-1.553, 8.069, -0.294], [3.106, 5.38, -0.294], [0.0, 5.38, -0.294], [0.0, 0.0, -0.294], [1.553, 2.69, -0.294], [-1.553, 11.656, 0.294], [1.553, 0.897, 0.294], [0.0, 8.966, 0.294], [-3.106, 8.966, 0.294], [1.553, 6.276, 0.294], [-1.553, 6.276, 0.294], [3.106, 3.586, 0.294], [0.0, 3.586, 0.294], [-1.553, 11.656, 2.193], [1.553, 0.897, 2.193], [0.0, 8.966, 2.193], [-3.106, 8.966, 2.193], [1.553, 6.276, 2.193], [-1.553, 6.276, 2.193], [3.106, 3.586, 2.193], [0.0, 3.586, 2.193], [-4.659, 8.069, 2.781], [-3.106, 10.759, 2.781], [1.553, 8.069, 2.781], [-1.553, 8.069, 2.781], [3.106, 5.38, 2.781], [0.0, 5.38, 2.781], [0.0, 0.0, 2.781], [1.553, 2.69, 2.781], [-4.657, 8.07, 4.678], [-3.11, 10.768, 4.673], [1.56, 8.057, 4.68], [-1.547, 8.061, 4.673], [3.106, 5.379, 4.698], [0.008, 5.375, 4.69], [-0.006, 0.012, 4.68], [1.553, 2.698, 4.69], [-1.558, 11.67, 5.238], [1.544, 0.91, 5.268], [0.01, 8.954, 5.238], [-3.094, 8.972, 5.228], [1.556, 6.269, 5.309], [-1.546, 6.262, 5.268], [3.101, 3.592, 5.309], [-0.001, 3.586, 5.301], [-3.091, 8.974, 7.115], [0.007, 8.952, 7.128], [-1.561, 11.668, 7.128], [1.545, 0.909, 7.168], [-1.545, 6.263, 7.168], [0.003, 3.587, 7.212], [1.559, 6.276, 7.231], [3.109, 3.59, 7.23], [-4.655, 8.071, 7.612], [-3.114, 10.771, 7.692], [-1.546, 8.057, 7.693], [-3.103, 5.394, 7.779], [-6.198, 10.753, 7.78], [1.547, 2.692, 7.828], [-0.0, 5.372, 7.827], [-1.539, 2.697, 7.852], [-4.64, 8.078, 9.47], [-3.1, 10.741, 9.591], [-1.564, 8.085, 9.593], [-6.145, 10.669, 9.69], [-3.149, 5.483, 9.69], [1.55, 2.668, 9.747], [-0.019, 5.387, 9.745], [-1.51, 2.713, 9.776], [-3.135, 8.949, 10.032], [-0.086, 9.047, 10.157], [-1.526, 11.539, 10.154], [1.552, 6.343, 10.233], [3.164, 3.55, 10.238], [-4.618, 11.625, 10.294], [-1.556, 6.327, 10.294], [0.044, 3.612, 10.439], [-1.063, 10.168, 11.764], [1.416, 6.628, 12.093], [3.341, 3.288, 12.101], [-3.255, 8.881, 12.22], [-4.357, 11.218, 12.263], [-1.772, 6.766, 12.261], [0.086, 3.635, 12.563], [0.65, 8.749, 13.185], [-1.421, 12.334, 13.217], [2.742, 5.171, 13.539], [-0.014, 5.946, 13.96], [2.023, 2.39, 13.96], [-1.806, 9.721, 14.395], [0.013, 1.1, 14.486], [-2.142, 4.857, 14.457], [-4.098, 8.396, 14.471], [-0.381, 8.024, 15.446], [-2.572, 11.798, 15.465], [1.415, 4.393, 15.504], [-0.88, 5.473, 16.767], [-2.87, 9.102, 16.723], [1.203, 1.883, 16.773], [1.59, 6.861, 16.682], [-0.418, 10.517, 16.745], [3.651, 3.321, 16.74], [-1.01, 7.748, 17.932], [-3.114, 11.38, 17.948], [1.024, 4.182, 17.968], [-3.253, 6.506, 17.962], [-5.297, 10.056, 17.982], [-1.197, 2.905, 17.98], [-1.267, 10.021, 19.159], [2.851, 2.846, 19.221], [0.782, 6.427, 19.208], [-1.936, 7.252, 20.377], [-3.991, 10.847, 20.385], [0.122, 3.651, 20.415], [0.538, 8.666, 20.409], [-1.533, 12.264, 20.414], [2.581, 5.086, 20.427], [-2.092, 9.534, 21.612], [2.022, 2.375, 21.67], [-0.075, 5.94, 21.676], [-4.287, 8.29, 21.646], [-0.144, 1.092, 21.665], [-2.25, 4.688, 21.754]]}}], "notes_on_the_results": {"notes": ["the search could add or remove atoms at the chemical potentials given, as if from a reservoir, and the interface energy includes what that gained; had the two crystals been their only source, with pure elements left over, the same cells would give 1.84 J/m², or less if those elements reacted in turn"]}, "run_times": ["structure search with the learned potential PET-MAD, 2 runs (170 to 205 atoms): 1,016 to 1,064 s each on 16 vCPUs (AMD EPYC).", "r²SCAN relaxation in our DFT code, 2 runs (170 to 205 atoms): 321 to 619 s each on 16 vCPUs (Intel Xeon).", "r²SCAN single point in our DFT code (170 atoms): 704 s on 16 vCPUs (Intel Xeon).", "r²SCAN single point in our DFT code (205 atoms): 360 s on 16 vCPUs (Intel Xeon)."]}